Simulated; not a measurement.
{"formula": "CaYFe2O6", "space_group": "Pmn2_1", "property": "orbital make-up of the electronic states", "method": {"name": "r²SCAN+U (U = 2.5 eV on Fe), with Löwdin's projections of the states", "program": "our DFT code", "known_error": "In our tests on eleven compounds of Cr to Ni, VASP's U, which acts on other orbitals than our DFT code's, gave the d states 1 to 9 points more of the valence edge, in one made the lowest empty state another band's, and moved the d states' centre up by up to 0.4 eV and the anion's p down by up to 0.6 in the five where those were compared, while another choice of orbitals often changes a share by 10 to 60% of itself."}, "notes": ["Our DFT code projects the states on free atoms' orbitals, made orthogonal by Löwdin's method, and our own script averages over energy, so counts and shares are approximate.", "A shell's centre is the mean energy of the middle 80% of its filled states, over all its element's atoms, and its marks are the means around their 10% and 90% points. Its count includes its share of the bonds, so a formally empty shell has one too.", "What a shell has below the lowest energy that is counted, as in the 2s bands of N, O and F, is left out, so its count can be short.", "Energies are from the valence-band top, and states are counted down to −12 eV. A shell may have gaps between its marks, so its centre is a mean and needn't be a level. Weight in a distant band can pull a mark far out, and the centre too.", "The U lowers the filled states of the shell that it acts on and raises the empty ones, so these figures depend on its size.", "The shares of the highest filled and the lowest empty state are means over any states that are degenerate with them. Those within 0.3 eV can differ, since a flatter band nearby can outweigh that state.", "The rest of the states lies in shells that aren't named, such as most elements' outer s, or in no orbital, as between the atoms. Most metals' empty p shells aren't projected on, so their neighbours' counts and shares take in part of that weight.", "The empty d shell of Ca is projected on for the shares, and not for the counts.", "The d shells of Ca and Y are wide enough to take in part of the neighbours' states, so their weight in the filled states can be too high.", "The remaining notes are on the crystal's structure and ground state.", "In our tests on oxides, the gap in r²SCAN with a U missed measured ones by 0.5 eV on average, and was about as often too wide as too narrow.", "r²SCAN+U can choose the wrong magnetic order, or give one to a crystal that really has none."], "caution": "The crystal's structure or ground state is in some doubt; see the notes after the results.", "structure": {"cell": {"a": 7.46, "b": 5.604, "c": 5.297}, "sites": [["Ca", "2a", 0, 0.1918, 0], ["Y", "2a", 0, 0.6742, 0.4674], ["Fe", "4b", 0.2495, 0.2397, 0.4827], ["O", "2a", 0, 0.2733, 0.572], ["O", "2a", 0, 0.7771, 0.8839], ["O", "4b", 0.1983, 0.9361, 0.2888], ["O", "4b", 0.2049, 0.4475, 0.1989]], "relaxed_in": "r²SCAN+U (U = 2.5 eV on Fe)", "starting_structure": "a guess, made by putting other elements into another crystal's structure, and relaxing or resizing it with learned potentials"}, "values": {"filled_shells": {"Y 4d": {"electrons_per_atom": 1.2, "centre_eV": -3.26, "lower_mark_eV": -5.6, "upper_mark_eV": -1.5}, "Fe 3d": {"electrons_per_atom": 5.6, "centre_eV": -5.78, "lower_mark_eV": -7.2, "upper_mark_eV": -2.0}, "O 2p": {"electrons_per_atom": 5.1, "centre_eV": -2.73, "lower_mark_eV": -5.5, "upper_mark_eV": -1.0}}, "shares_within_0.3_eV_of_the_valence_band_top_percent": {"O 2p": 75, "Fe 3d": 20, "Y 4d": 1, "Ca 3d": 1, "the rest": 4}, "shares_within_0.3_eV_of_the_conduction_band_bottom_percent": {"O 2p": 56, "Fe 3d": 36, "Y 4d": 1, "the rest": 6}, "shares_of_the_highest_filled_state_percent": {"O 2p": 77, "Fe 3d": 19, "Y 4d": 1, "Ca 3d": 1, "the rest": 3}, "shares_of_the_lowest_empty_state_percent": {"O 2p": 53, "Fe 3d": 40, "Y 4d": 1, "the rest": 7}}, "ground_state": {"method": "r²SCAN+U", "program": "our DFT code", "energy_above_hull_meV_per_atom": 5, "magnetic_order": "antiferromagnetic"}, "notes_on_the_results": {"notes": ["The remaining notes are on the crystal's structure and ground state.", "A distortion to a lower symmetry strains the crystal by up to 0.8% and shifts atoms by up to 0.07 Å, which is averaged out in the structure that is given.", "The electrons with a U may settle in several states, and this is the lowest that a search found in this cell."]}, "run_times": {"this_property": ["Our DFT code, r²SCAN+U single point with density of states, 2 runs (20 atoms, 120 k-points, 880-point k-mesh for the density of states, spin-polarised): 6.5 to 6.7 min each on 16 vCPUs (AMD EPYC).", "Of these, the runs added for the analysis of the shells (methods run: r²SCAN+U) used 1.7 vCPU-hours.", "Of these, the runs added for the analysis of the band edges (methods run: r²SCAN+U) used 1.8 vCPU-hours.", "A calculation may also rest on runs that weren't added for it."]}}